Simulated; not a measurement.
{"formula": "C6H10N8S2", "space_group": "C2/c", "property": "electric field gradients and quadrupole couplings", "method": {"name": "r²SCAN+rVV10", "program": "dft", "known_error": "In our tests on 74 crystals, 83 quadrupole couplings of various elements lay typically 10% from the measured ones, and within 25% four times in five, though small ones can be far off."}, "notes": ["The gradients are for atoms at rest. Vzz is the tensor's principal value of largest size. A coupling is the size of eQVzz/h, for the isotope's tabulated quadrupole moment Q (Stone, IAEA, INDC(NDS)-0833, 2021). A site's number counts its element's sites in the structure's order.", "Our tests had no ²H, and no ¹⁴N in a molecule. Where water or a CH₃, NH₃ or NH₄ group turns, a measured coupling is an average, and can be far smaller.", "The remaining notes are on the crystal's structure and ground state.", "In a crystal of molecules, the gap in r²SCAN+rVV10 was typically 35 to 45% narrower than by G₀W₀ in our tests."], "caution": "Some of these results are doubtful; see the notes after them.", "values": {"sites": {"C1": {"Vzz_1e21_V_per_m2": 4.24, "asymmetry": 0.21}, "C2": {"Vzz_1e21_V_per_m2": 3.4, "asymmetry": 0.44}, "C3": {"Vzz_1e21_V_per_m2": -1.3, "asymmetry": 0.11}, "H1": {"Vzz_1e21_V_per_m2": 2.7, "asymmetry": 0.09, "isotope": "2H", "quadrupole_coupling_size_MHz": 0.187, "highest_NQR_line_MHz": 0.144}, "H2": {"Vzz_1e21_V_per_m2": 2.71, "asymmetry": 0.05, "isotope": "2H", "quadrupole_coupling_size_MHz": 0.187, "highest_NQR_line_MHz": 0.143}, "H3": {"Vzz_1e21_V_per_m2": 2.67, "asymmetry": 0.05, "isotope": "2H", "quadrupole_coupling_size_MHz": 0.184, "highest_NQR_line_MHz": 0.141}, "H4": {"Vzz_1e21_V_per_m2": 2.57, "asymmetry": 0.09, "isotope": "2H", "quadrupole_coupling_size_MHz": 0.178, "highest_NQR_line_MHz": 0.138}, "H5": {"Vzz_1e21_V_per_m2": 2.73, "asymmetry": 0.08, "isotope": "2H", "quadrupole_coupling_size_MHz": 0.188, "highest_NQR_line_MHz": 0.145}, "N1": {"Vzz_1e21_V_per_m2": -8.71, "asymmetry": 0.78, "Vzz_axis": "at 44° to its shortest bond (to N)", "isotope": "14N", "quadrupole_coupling_size_MHz": 4.3, "highest_NQR_line_MHz": 4.06}, "N2": {"Vzz_1e21_V_per_m2": -6.09, "asymmetry": 0.57, "Vzz_axis": "at 88° to its shortest bond (to C)", "isotope": "14N", "quadrupole_coupling_size_MHz": 3.01, "highest_NQR_line_MHz": 2.68}, "N3": {"Vzz_1e21_V_per_m2": -9.17, "asymmetry": 0.44, "Vzz_axis": "at 54° to its shortest bond (to N)", "isotope": "14N", "quadrupole_coupling_size_MHz": 4.53, "highest_NQR_line_MHz": 3.9}, "N4": {"Vzz_1e21_V_per_m2": -8.53, "asymmetry": 0.62, "Vzz_axis": "at 42° to its shortest bond (to C)", "isotope": "14N", "quadrupole_coupling_size_MHz": 4.22, "highest_NQR_line_MHz": 3.82}, "S": {"Vzz_1e21_V_per_m2": -23.5, "asymmetry": 0.83, "isotope": "33S", "quadrupole_coupling_size_MHz": 39.4, "highest_NQR_line_MHz": 21.8}}}, "structure": {"cell": {"a": 8.391, "b": 13.646, "c": 9.202, "beta": 91.56}, "sites": [["C", "8f", 0.0112, 0.1392, 0.0168], ["C", "8f", 0.0685, 0.4616, 0.1977], ["C", "8f", 0.2047, 0.1563, 0.6788], ["H", "8f", 0.061, 0.0906, 0.4176], ["H", "8f", 0.0665, 0.4725, 0.6308], ["H", "8f", 0.0686, 0.3969, 0.1284], ["H", "8f", 0.0713, 0.1929, 0.0864], ["H", "8f", 0.0984, 0.0968, 0.9576], ["N", "8f", 0.0921, 0.2899, 0.5961], ["N", "8f", 0.0927, 0.1914, 0.5848], ["N", "8f", 0.1996, 0.3122, 0.6933], ["N", "8f", 0.2276, 0.2686, 0.2521], ["S", "8f", 0.2409, 0.0323, 0.7023]], "relaxed_in": "r²SCAN+rVV10", "starting_structure": "a measured one from the Crystallography Open Database"}, "ground_state": {"method": "r²SCAN+rVV10", "program": "dft", "energy_above_hull_meV_per_atom": 294, "magnetic_order": "none"}, "notes_on_the_results": {"notes": ["By Löwdin's projections, N1's p orbital along the axis of Vzz holds 1.47 electrons, and the two across it 1.07 each on average; N3's p orbital along the axis of Vzz holds 1.48 electrons, and the two across it 1.06 each on average; N4's p orbital along the axis of Vzz holds 1.54 electrons, and the two across it 1.12 each on average. These counts move charge from anions to cations, so they compare only between sites with like neighbours, and to about 0.03 electron. In our tests such counts followed large changes of a gradient, but not always those of about 10%.", "Where the asymmetry is near 1, Vzz's sign and axis say little.", "The remaining notes are on the crystal's structure and ground state.", "Its volume ends 7% smaller than in the measured structure from which it began. The calculation leaves out thermal and zero-point expansion.", "The crystal's relaxation began in space group P-1 with 52 atoms in the primitive cell, and ended within 0.03 Å of the higher symmetry of space group C2/c."]}, "run_times": {"this_property": ["r²SCAN+rVV10 single point with electric field gradients (52 atoms, 80 k-points): 24 s on 16 vCPUs (AMD EPYC).", "r²SCAN+rVV10 single point (52 atoms, 80 k-points): 41 s on 16 vCPUs (Intel Xeon).", "Together these used 17 vCPU-minutes."]}}